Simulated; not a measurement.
{"formula": "SrMg5Sb4", "space_group": "P-3m1", "property": "Seebeck coefficient against doping and temperature", "of": {"carriers": "holes"}, "method": {"name": "Boltzmann equation at a constant relaxation time, on HSE06's bands with spin–orbit coupling, as our own script fitted them to its levels and r²SCAN's", "program": "The DFT code and BoltzTraP2 26.3.1", "known_error": "In our tests on 16 doped crystals with gaps under 1 eV in r²SCAN, it missed 66 measured coefficients by 20 μV/K in the median, and nine in ten by under 70. Our checks add no k-points between the lines that a note describes, so a value can occasionally be off by several times what they show, above all where many bands cross near an edge, as in a supercell."}, "notes": ["Each mass is that of one parabolic band with as many holes and the same conductivity or Seebeck coefficient. Those are of the holes alone, and count the undoped crystal's own among them.", "The values without an axis are for grains of all orientations side by side.", "While one sign of carrier conducts, the coefficient depends on how the relaxation time changes with energy, and not on its length. The second set of values has scattering in proportion to the density of states, which in doped crystals missed measurements by more, nearly always falling short, and sometimes had the wrong sign.", "Doping only moves the Fermi level in the static crystal's bands, which is crude at 10²¹ per cm³. Phonon drag and polarons are left out, and whether the crystal can be so doped or so heated isn't calculated.", "The remaining notes are on the crystal's structure and ground state.", "Without spin–orbit coupling, a narrow gap in r²SCAN+rVV10 of a compound of Sb, Te, Hg or Tl can be too wide as well as too narrow.", "With spin–orbit coupling a gap in r²SCAN+rVV10 is usually too narrow, so it needn't be nearer the real one than the gap without."], "caution": "Some of these results are doubtful; see the notes after them.", "values": {"net_doping_per_cm3": [1e+18, 1e+19, 1e+20, 1e+21], "seebeck_coefficient_microvolt_per_K": {"300 K": [360, 179, 71, 17], "600 K": [472, 286, 134, 39], "900 K": [99, 341, 183, 63]}, "seebeck_coefficient_with_scattering_by_density_of_states_microvolt_per_K": {"300 K": [291, 113, 21, -10], "600 K": [392, 202, 59, -6], "900 K": [256, 260, 99, 3]}, "seebeck_coefficient_by_axis_microvolt_per_K": {"a": {"300 K": [369, 193, 95, 26], "600 K": [498, 320, 164, 54], "900 K": [-114, 361, 214, 82]}, "c": {"300 K": [355, 172, 55, 0], "600 K": [458, 266, 110, 11], "900 K": [415, 326, 153, 27]}}, "conductivity_over_relaxation_time_1e18_per_ohm_m_s": {"300 K": [0.089, 0.81, 5.6, 31], "600 K": [0.067, 0.65, 5.3, 31], "900 K": [0.13, 0.55, 4.8, 30]}, "conductivity_over_relaxation_time_by_axis_1e18_per_ohm_m_s": {"a": {"300 K": [0.04, 0.37, 3.4, 30], "600 K": [0.036, 0.35, 3.5, 30], "900 K": [0.12, 0.36, 3.5, 29]}, "c": {"300 K": [0.19, 1.7, 10, 33], "600 K": [0.13, 1.2, 8.8, 32], "900 K": [0.16, 0.94, 7.5, 30]}}, "undoped_seebeck_coefficient_microvolt_per_K": {"600 K": -153, "900 K": -156}, "undoped_seebeck_coefficient_with_scattering_by_density_of_states_microvolt_per_K": {"600 K": 304, "900 K": 102}, "undoped_seebeck_coefficient_by_axis_microvolt_per_K": {"a": {"600 K": -473, "900 K": -349}, "c": {"600 K": 498, "900 K": 352}}, "undoped_conductivity_over_relaxation_time_1e18_per_ohm_m_s": {"600 K": 0.0075, "900 K": 0.13}, "undoped_conductivity_over_relaxation_time_by_axis_1e18_per_ohm_m_s": {"a": {"600 K": 0.0076, "900 K": 0.14}, "c": {"600 K": 0.0075, "900 K": 0.11}}, "undoped_carriers_of_each_sign_per_cm3": {"600 K": 4.9e+16, "900 K": 9.3e+17}, "fermi_level_below_the_valence_band_top_eV": {"300 K": [-0.04, 0.03, 0.16, 0.48], "600 K": [-0.15, -0.03, 0.14, 0.47], "900 K": [-0.26, -0.11, 0.1, 0.46]}, "conductivity_mass_in_electron_masses": {"300 K": [0.32, 0.35, 0.51, 0.9], "600 K": [0.42, 0.44, 0.53, 0.92], "900 K": [0.51, 0.52, 0.59, 0.95]}, "seebeck_mass_in_electron_masses": {"300 K": [0.35, 0.37, 0.53, 0.56], "600 K": [0.44, 0.46, 0.56, 0.65], "900 K": [0.52, 0.53, 0.59, 0.72]}, "highest_power_factor_over_relaxation_time_1e10_W_per_m_K2_s": {"300 K": 3.2, "600 K": 9.9, "900 K": 17}, "doping_at_that_power_factor_per_cm3": {"300 K": 2e+20, "600 K": 2e+20, "900 K": 2e+20}, "seebeck_coefficient_at_that_power_factor_microvolt_per_K": {"300 K": 56, "600 K": 107, "900 K": 136}, "with_a_coefficient_of_at_least_100_microvolt_per_K": {"highest_power_factor_over_relaxation_time_1e10_W_per_m_K2_s": {"300 K": 2.7}, "doping_at_that_power_factor_per_cm3": {"300 K": 2e+19}, "seebeck_coefficient_at_that_power_factor_microvolt_per_K": {"300 K": 129}}, "gap_of_these_bands_eV": 0.71}, "structure": {"cell": {"a": 4.63, "c": 15.051}, "sites": [["Sr", "1a", 0, 0, 0], ["Mg", "1b", 0, 0, 0.5], ["Mg", "2d", "1/3", "2/3", 0.1972], ["Mg", "2d", "1/3", "2/3", 0.6722], ["Sb", "2d", "1/3", "2/3", 0.3914], ["Sb", "2d", "1/3", "2/3", 0.8648]], "relaxed_in": "r²SCAN+rVV10", "starting_structure": "a calculated one, made by putting other elements into a structure from the Materials Project or the Crystallography Open Database and relaxing it with the learned potential PET-OMat"}, "ground_state": {"method": "r²SCAN+rVV10", "program": "dft", "energy_above_hull_meV_per_atom": 8, "magnetic_order": "none"}, "notes_on_the_results": {"notes": ["The bands are r²SCAN's, corrected by a fit to HSE06's own levels at 37 k-points. Near the edges the fit misses a point that is left out of it by about 2 meV, on average.", "The bands have a gap of 0.71 eV, against a gap of 0.67 eV in r²SCAN with spin–orbit coupling.", "The sums count the calculated bands' states within 1.2 eV of the band edges, with BoltzTraP2's limit on the Fermi function's argument (fd._FD_XMAX) set to 60. For the second set, our script finds the mean squared velocity at each energy in bins of 0.005 meV, on up to eight randomly shifted k-meshes.", "BoltzTraP2 interpolated the bands from 323 k-points that symmetry leaves distinct, and misses further points near the edges by about 1 meV. The crystal's lattice planes lie up to 15.1 Å apart, so each k-point near a band edge was put on a line of 12 across the zone, at right angles to those planes. As a check, the sums were repeated with lines of half as many, and with a Fourier series that is smoother from one line to the next, each time with other random shifts. That changes the given tables of Seebeck coefficients and conductivities by 5% or less, with a coefficient's size taken as at least 86 μV/K and at most 500.", "The undoped crystal's own electrons and holes change the coefficient by 10 μV/K or more up to 10¹⁹ per cm³ at 900 K, and the second set's often at heavier doping and lower temperature too. Those values hang on the gap, and on giving electrons and holes the same relaxation time.", "The undoped values hang on the gap, and the coefficient above all on the assumption that electrons and holes have the same relaxation time. At 600 and 900 K the two sets disagree even in its sign, so the bands alone don't settle it. At 600 K they hold only for a perfect crystal, since a real one's defects can outnumber so few carriers. At 300 K so few carriers cross the gap that they aren't given.", "The highest power factor is sought among the dopings of 10¹⁷ to 10²¹ per cm³ that give the coefficient the carriers' own sign, and leave the Fermi level within 0.5 eV of the gap. At 300 K its coefficient is under 100 μV/K in size, so the carriers' own conduction of heat would leave a poor thermoelectric."]}, "run_times": {"this_property": ["r²SCAN single point, 2 runs (10 atoms): 9 s (50 k-points) and 12 s (192 k-points) on 4 vCPUs (AMD EPYC).", "r²SCAN single point with band energies, 2 runs (10 atoms, 98 k-points): 13 s (bands at 26 k-points) and 21 s (bands at 69 k-points) on 4 vCPUs (AMD EPYC).", "r²SCAN+SOC single point with band energies, 5 runs (10 atoms, 98 k-points): from 8 s (bands at 7 k-points) to 28 s (bands at 89 k-points) on 16 vCPUs (AMD EPYC), summing to 88 s.", "Gaussian-process model of a hybrid's correction to the bands, 3 runs: 1 s each on 4 vCPUs (AMD EPYC), summing to 3 s.", "HSE06+SOC single point with band energies, 4 runs (10 atoms, 36 k-points, light settings): from 76 s (bands at 6 k-points) to 1.7 min (bands at 9 k-points) on 32 vCPUs (AMD EPYC), summing to 6.0 min.", "r²SCAN+SOC single point with band energies, 2 runs (10 atoms, 98 k-points): 54 s (bands at 68 k-points) and 2.0 min (bands at 67 k-points) on 16 vCPUs (Intel Xeon).", "BoltzTraP2, band interpolation and Boltzmann transport, 3 runs (10 atoms, 11 bands): from 12 s (260 irreducible k-points) to 13 s (323 irreducible k-points) on 4 vCPUs (AMD EPYC), summing to 37 s.", "Together these used 4.5 vCPU-hours."]}}